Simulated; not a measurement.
{"formula": "Co3Pt5", "space_group": "P4/mmm", "property": "optical response and colour of a metal", "method": {"name": "r²SCAN", "program": "dft", "known_error": "In our tests on 21 metals, its reflectance near 633 nm missed the measured one by 4 percentage points in the median, but by 19 to 28 in copper, TiN and AuAl₂, and in an earlier test by 38 in VN."}, "notes": ["The spectrum is that of independent particles, without local fields or spin–orbit coupling. The free electrons' damping isn't calculated, but taken as 0.1 eV. The transitions between bands are smeared by 0.1 eV, and their lifetimes, which would smooth peaks and dips, are left out.", "A reflectance is a flat surface's at normal incidence, and the colour is that of its mirror reflection in daylight. They and ε are means over polarisations. The film is free-standing and has that mean ε, and the sunlight is AM1.5G. The sphere is far smaller than the wavelength, and a value for a range is a mean over photon energy.", "These are the figures of the magnetic order that is given, and can change much with that order. The plasma energy and colour can be far off if the moments are false.", "The lowest plasmon is taken as the first energy at which ε₁ rises through zero with an ε₂ under 2, or under 5 if that zero is sharp.", "The remaining notes are on the crystal's structure and ground state.", "r²SCAN puts the magnetic metals Cr, Fe and Co too low in energy beside many of their compounds, so one that has been made can seem unstable, most of all where that element is among its competing phases.", "r²SCAN can give a metal moments that are too large, or that the real one lacks, and can choose the wrong order."], "values": {"unscreened_plasma_energy_of_free_electrons_eV": 6.67, "least_unscreened_plasma_energy_over_polarisations_eV": 5.09, "polarisation_of_plasmon_and_onset": "across c", "lowest_plasmon_eV": null, "interband_onset_eV": null, "reflectance_percent": {"450 nm": 64, "550 nm": 68, "633 nm": 70, "650 nm": 71}, "permittivity_at_633_nm": {"ε1": -15, "ε2": 25}, "interband_ε2": {"0.5 eV": 77, "0.75 eV": 55, "1 eV": 48, "1.25 eV": 42, "1.5 eV": 36, "2 eV": 24, "3 eV": 13, "5 eV": 6.2}, "plasmonic_quality_−ε1/ε2_at_633_nm": 0.59, "colour_CIELAB": {"L*": 86, "a*": 0, "b*": 3, "C*": 3}, "sunlight_absorbed_by_an_opaque_piece_percent": 28, "daylight_through_a_10_nm_film_percent": 17, "width_of_hyperbolic_range_eV": 0.0, "absorption_of_a_small_sphere_in_water_um2_per_um3": {"400 to 700 nm": 13, "700 to 1350 nm": 3.0}, "mean_interband_ε2_from_800_to_2500_nm": 49}, "structure": {"cell": {"a": 2.704, "c": 15.155}, "sites": [["Co", "1a", 0, 0, 0], ["Co", "2h", 0.5, 0.5, 0.3775], ["Pt", "1b", 0, 0, 0.5], ["Pt", "2g", 0, 0, 0.2593], ["Pt", "2h", 0.5, 0.5, 0.1191]], "relaxed_in": "r²SCAN", "starting_structure": "a calculated one from the Alexandria database"}, "ground_state": {"method": "r²SCAN", "program": "dft", "energy_above_hull_meV_per_atom": 1, "magnetic_order": "ferromagnetic"}, "notes_on_the_results": {"notes": ["The free electrons' plasma energy is 6.67 eV (7.3 across c and 5.1 along c). The plasmon is given for light polarised across c, where the crystal conducts best. That polarisation's ε₁ first rises through zero at 6.64 eV, but with an ε₂ of 4.3 that is too damped to count as a plasmon. With such a loss a zero counts only if its width is under a fifth of its energy, and this one's width is 5.82 eV. That polarisation has no plasmon up to 24 eV.", "For light polarised across c, the ε₂ of the transitions between bands is already over 1 at 0.3 eV, the lowest energy that is looked at, so no onset is given.", "At 633 nm, depending on the polarisation, it reflects 71% across c and 67% along c, a contrast of 4 points.", "The absorption of a small sphere of it in water has no strong, clear peak between 0.5 and 5 eV, but rises to 86 μm² per μm³ by 5 eV. The sphere's plasmon needs ε₁ near −3.5 and a small ε₂.", "From 6.83 eV to 7.57 eV, ε₁ is negative for one polarisation and positive for another, and that is the widest of several such stretches. But to count as hyperbolic it has to be larger in size than ε₂ in both, and no such range is 0.05 eV wide. Within that stretch it comes nearest at 7.12 eV, where ε is −0.34 + 4.4i across c and 0.57 + 4.4i along c."]}, "run_times": {"this_property": ["r²SCAN single point with independent-particle optics (8 atoms, 784 k-points, 75 empty bands, spin-polarised): 35 min on 4 vCPUs (AMD EPYC)."]}}